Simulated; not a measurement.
{"formula": "NaAuO", "space_group": "I4/mmm", "property": "orbital make-up of the electronic states", "method": {"name": "r²SCAN, with Löwdin's projections of the states", "program": "our DFT code", "known_error": "In our tests on 61 crystals, our DFT code and VASP agreed within 0.05 eV on a centre and 1 point on a share nine times in ten, but another choice of orbitals often changes a share by 10 to 60% of itself, and typically moves a centre by 0.1 eV, or by 0.3 for an early metal's d and 0.7 for a metal's p."}, "notes": ["Our DFT code projects the states on free atoms' orbitals, made orthogonal by Löwdin's method, and our own script averages over energy, so counts and shares are approximate.", "A shell's centre is the mean energy of the middle 80% of its filled states, over all its element's atoms, and its marks are the means around their 10% and 90% points. Its count includes its share of the bonds, so a formally empty shell has one too.", "What a shell has below the lowest energy that is counted, as in the 2s bands of N, O and F, is left out, so its count can be short.", "Energies are from the valence-band top, and states are counted down to −12 eV. A shell may have gaps between its marks, so its centre is a mean and needn't be a level. Weight in a distant band can pull a mark far out, and the centre too.", "The shares of the highest filled and the lowest empty state are means over any states that are degenerate with them. Those within 0.3 eV can differ, since a flatter band nearby can outweigh that state.", "These states are calculated without spin–orbit coupling, which would split Au 5d.", "The remaining notes are on the crystal's structure and ground state.", "In our tests on compounds of Rh, Ir, Pd, Pt or Au with oxygen or a halogen, the gap in r²SCAN was typically 30 to 50% narrower than HSE06's, which may itself be too wide.", "With spin–orbit coupling a gap in r²SCAN is usually too narrow, so it needn't be nearer the real one than the gap without."], "caution": "Some of these results are doubtful; see the notes after them.", "structure": {"cell": {"a": 9.278, "c": 4.697}, "sites": [["Na", "8i", 0.3297, 0, 0], ["Au", "8h", 0.3383, 0.3383, 0], ["O", "8j", 0.1891, 0.5, 0]], "relaxed_in": "r²SCAN", "starting_structure": "a calculated one, made by putting other elements into a structure from the Materials Project or the Crystallography Open Database and relaxing it with the learned potential PET-OMat"}, "values": {"filled_shells": {"Au 5d": {"electrons_per_atom": 9.5, "centre_eV": -3.14, "lower_mark_eV": -5.4, "upper_mark_eV": -1.2}, "O 2p": {"electrons_per_atom": 5.1, "centre_eV": -3.5, "lower_mark_eV": -6.1, "upper_mark_eV": -0.9}}, "shares_within_0.3_eV_of_the_valence_band_top_percent": {"Au 5d": 49, "O 2p": 26, "the rest": 26}, "shares_within_0.3_eV_of_the_conduction_band_bottom_percent": {"O 2p": 14, "Au 5d": 13, "the rest": 73}, "shares_of_the_highest_filled_state_percent": {"Au 5d": 52, "O 2p": 25, "the rest": 22}, "shares_of_the_lowest_empty_state_percent": {"O 2p": 13, "Au 5d": 2, "the rest": 85}}, "ground_state": {"method": "r²SCAN", "program": "our DFT code", "energy_above_hull_meV_per_atom": 3, "magnetic_order": "none"}, "notes_on_the_results": {"notes": ["The rest of the states lies in shells that aren't named, such as most elements' outer s, or in no orbital, as between the atoms. At the conduction-band bottom it is so large that the named shells are a poor description. Most metals' empty p shells aren't projected on, so their neighbours' counts and shares take in part of that weight."]}, "run_times": {"this_property": ["Our DFT code, r²SCAN single point with density of states (12 atoms, 6×6×6 k-mesh, 13×13×13 k-mesh for the density of states): 10 s on 16 vCPUs (AMD EPYC)."]}}